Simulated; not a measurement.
{"formula": "NiGeTaO6", "space_group": "P4_2nm", "property": "relaxed structure and formation energy", "method": {"name": "r²SCAN+U (U = 2.4 eV on Ni)", "program": "dft", "known_error": "On oxides and halides with a U in our tests, it missed measured formation enthalpies by 0.03 eV per atom and volumes by 1% on average. Its competing phases and elements may have used one too. Put on one zero, their energies agreed within 0.13 meV per atom in nine of ten, but about one magnetic run in fifty ended in another state."}, "notes": ["A learned potential took the relaxation's first steps, and DFT finished it. No distortion of lower symmetry was looked for, except any that an order of spins or orbitals brings, so the crystal may be unstable against one.", "The values with spin–orbit coupling rest on a further run, with no atom moved and the spins started along c. All the others leave it out.", "The hull is built from a list of measured and predicted phases of these elements, in the same method. Most of those were relaxed by a learned potential and then loosely by DFT, which in a few left the potential's cell as it was.", "The energies of the metals with a U, and of O₂, F₂ and Cl₂, each have a shift that is fitted to measured formation enthalpies.", "A label such as O1 counts that element's sites, in the structure's order.", "Our list of phases has no other structure of this formula, so none was compared.", "In our tests on oxides, the gap in r²SCAN with a U missed measured ones by 0.5 eV on average, and was about as often too wide as too narrow.", "r²SCAN+U can choose the wrong magnetic order, or give one to a crystal that really has none."], "caution": "Some of these results are doubtful; see the notes after them.", "structure": {"cell": {"a": 4.573, "c": 8.815}, "sites": [["Ni", "2a", 0, 0, 0], ["Ge", "2a", 0, 0, 0.3324], ["Ta", "2a", 0, 0, 0.6689], ["O", "4c", 0.1914, 0.1914, 0.4928], ["O", "4c", 0.1887, 0.1887, 0.1703], ["O", "4c", 0.2046, 0.2046, 0.8304]], "relaxed_in": "r²SCAN+U (U = 2.4 eV on Ni)", "before_relaxation": {"source": "a calculated one from the Alexandria database", "space_group": "P4_2nm", "cell": {"a": 4.648, "c": 9.018}, "sites": [["Ni", "2a", 0, 0, 0], ["Ge", "2a", 0, 0, 0.3319], ["Ta", "2a", 0, 0, 0.6709], ["O", "4c", 0.1876, 0.1876, 0.4942], ["O", "4c", 0.1933, 0.1933, 0.1753], ["O", "4c", 0.2088, 0.2088, 0.8257]]}}, "values": {"formation_energy_eV_per_atom": -2.086, "energy_above_hull_meV_per_atom": 99, "band_gap_eV": 0.27, "gap_is_direct": false, "least_direct_gap_eV": 0.31, "density_g_per_cm3": 7.36, "volume_Å3_per_atom": 10.24, "magnetic_order": "ferromagnetic", "kind_of_order_is_decided_in_this_method": true, "net_moment_μB_per_formula_unit": 1.0, "formation_energy_with_spin_orbit_eV_per_atom": -2.085, "band_gap_with_spin_orbit_eV": 0.27, "dimensions_of_bonding": 3, "is_polar": true, "nearest_neighbours_Å": {"Ge–O": 1.88, "Ni–O": 1.93, "Ta–O": 1.94}, "neighbours": {"Ni": "6 O (2 at 1.93 and 4 at 2.00 Å) [NiO₆ octahedron, angles 78 to 99°]", "Ge": "6 O (4 at 1.88 and 2 at 1.91 Å) [GeO₆ octahedron, angles 81 to 98°]", "Ta": "6 O (2 at 1.94, 2 at 1.98 and 2 at 2.01 Å) [TaO₆ octahedron, angles 77 to 99°]", "O1": "1 Ge at 1.88 Å, 1 Ta at 1.98 Å and 1 Ni at 2.00 Å", "O2": "1 Ge at 1.88 Å, 1 Ni at 1.93 Å and 1 Ta at 2.01 Å", "O3": "1 Ge at 1.91 Å, 1 Ta at 1.94 Å and 1 Ni at 2.00 Å"}, "shortest_distances_of_other_pairs_Å": {"Ni–Ta": 2.92, "Ni–Ge": 2.93, "Ge–Ta": 2.97}, "lowest_mixture_of_other_formulas": [{"formula": "NiTa2O6", "space_group": "P4_2/mnm", "share_of_atoms": 0.5, "formation_energy_eV_per_atom": -2.794, "structure_is_from": "the Materials Project"}, {"formula": "GeO2", "space_group": "P4_2/mnm", "share_of_atoms": 0.25, "formation_energy_eV_per_atom": -1.917, "structure_is_from": "the Materials Project"}, {"formula": "Ni2GeO4", "space_group": "Fd-3m", "share_of_atoms": 0.194, "formation_energy_eV_per_atom": -1.587, "structure_is_from": "the Materials Project"}, {"formula": "O2", "share_of_atoms": 0.056}], "energy_above_that_mixture_meV_per_atom": 99}, "notes_on_the_results": {"notes": ["Through its 6 O, Ni shares edges with 1 Ge and 1 Ta, and corners with 4 Ge and 4 Ta. Through its 6 O, Ge shares edges with 1 Ni and 1 Ta, and corners with 4 Ni and 4 Ta. Through its 6 O, Ta shares edges with 1 Ni and 1 Ge, and corners with 4 Ni and 4 Ge.", "The formation energy is relative to Ni's fitted energy, diamond Ge, bcc Ta and O₂'s fitted energy.", "A distortion to a lower symmetry strains the crystal by up to 1.1% and shifts atoms by up to 0.07 Å, which is averaged out in the structure that is given. Before that averaging, Ni has 6 O at 1.88 to 2.08 Å.", "Occupations of the d shells' natural orbitals, out of 1 for each spin, with U = 2.4 eV on Ni: Ni, majority 1.00 × 2, 0.99, 0.98, 0.65 and minority 1.00 × 2, 0.99, 0.30, 0.21.", "The electrons with a U may settle in several states, and this is the lowest that a search found in this cell.", "The band gap is indirect, from Γ to a point near k = (0.2, 0.19, 0.49). Both edges of the gap belong to the majority spin. The least direct gap within one spin lies at a point near k = (0.24, 0.22, 0.43). Here k is in the reciprocal axes of the conventional cell.", "Spin–orbit coupling changes the gap by at most a third, and on average narrows the direct gaps by under a third of the least one, so the bands are taken not to be inverted by it."]}, "run_times": {"relaxation_and_ground_state": ["The learned potential PET-OMat, first guess at the structure, which DFT may not use (18 atoms): 7 s on 4 vCPUs (Intel Xeon).", "r²SCAN+U single point, 15 runs: from 15 s (18 atoms, 100 k-points, light settings) to 58 s (18 atoms, 192 k-points, spin-polarised) on 4 vCPUs (AMD EPYC), summing to 8.3 min.", "r²SCAN+U single point, 30 runs (spin-polarised): from 13 s (18 atoms, 100 k-points, light settings) to 69 s (36 atoms, 96 k-points) on 16 vCPUs (AMD EPYC), summing to 16 min.", "r²SCAN+U search for the lowest filling of the orbitals, 4 runs (spin-polarised, light settings): from 48 s to 82 s (both of those: 18 atoms, 18 k-points) on 4 vCPUs (AMD EPYC), summing to 4.1 min.", "r²SCAN+U relaxation, 13 runs (spin-polarised): from 25 s (18 atoms, 100 k-points, 5 steps) to 3.8 min (36 atoms, 60 k-points, 10 steps) on 16 vCPUs (AMD EPYC), summing to 21 min.", "r²SCAN+U single point with band energies, 4 runs (18 atoms, spin-polarised): from 17 s (64 k-points, bands at 19 k-points) to 47 s (192 k-points, bands at 196 k-points) on 16 vCPUs (AMD EPYC), summing to 1.9 min.", "r²SCAN+U+SOC single point with band energies, 2 runs (18 atoms, 64 k-points): 2.8 min (bands at 19 k-points) and 13 min (with a search for the band edges over many further k-points) on 16 vCPUs (AMD EPYC).", "Together these used 16 vCPU-hours."]}}